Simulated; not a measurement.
{"formula": "CaMgIr2Ga2", "space_group": "P-3m1", "property": "Mössbauer parameters", "of": {"nucleus": "193Ir"}, "method": {"name": "r²SCAN", "program": "dft", "known_error": "These runs use's own PAW data, which differ from the ground state's."}, "notes": ["Spin–orbit coupling is left out, which can move the gradients at and beside Ir. In our tests it moved some heavy elements' by next to nothing, and Bi's in Bi₂Se₃ by over half."], "values": {"sites": {"Ir": {"isomer_shift_mm_per_s": 0.23, "quadrupole_splitting_mm_per_s": 0.06, "Vzz_1e21_V_per_m2": 0.38, "asymmetry": 0, "Vzz_axis": "along c (towards a neighbouring Ga)"}}}, "structure": {"cell": {"a": 4.285, "c": 6.89}, "sites": [["Ca", "1a", 0, 0, 0], ["Mg", "1b", 0, 0, 0.5], ["Ir", "2d", "1/3", "2/3", 0.3385], ["Ga", "2d", "1/3", "2/3", 0.7164]], "relaxed_in": "r²SCAN", "starting_structure": "a calculated one from the Alexandria database"}, "ground_state": {"method": "r²SCAN", "program": "dft", "energy_above_hull_meV_per_atom": null, "magnetic_order": "none"}, "notes_on_the_results": {"notes": ["The parameters are for atoms at rest. Velocities are for the γ ray of 73 keV. The splitting has the sign of eQVzz, for the ground level's tabulated quadrupole moment Q of +751 mb (Stone, IAEA, INDC(NDS)-0833, 2021).", "At Ir, a coarser mesh of k-points changes the quadrupole splitting by 0.01 mm/s.", "By Löwdin's projections in the DFT code, Ir's d orbitals hold 8.33 electrons, and dxy + dx²−y² − (dxz + dyz)/2 − dz² is +0.02, with z along the axis of Vzz. These counts move charge from anions to cations, so they compare only between sites with like neighbours, and to about 0.03 electron. A positive imbalance makes Vzz more positive, but uneven p orbitals, which aren't counted, often outweigh it.", "The isomer shift is against Ir metal, from the density at the nucleus by a straight line that is fitted to the measured shifts of 7 sites. So few sites make the known error itself unsure, and five of them are complex ions, which we calculated in salts of our own choice.", "The remaining notes are on the crystal's structure and ground state.", "We don't give the energy above the hull, which is in doubt."]}, "run_times": {"this_property": ["r²SCAN single point with electric field gradients (6 atoms, 4,356 k-points): 64 s on 4 vCPUs (Intel Xeon).", "r²SCAN single point with electric field gradients on a coarser k-mesh as a check (6 atoms, 2,025 k-points): 22 s on 4 vCPUs (Intel Xeon).", "r²SCAN single point (6 atoms, 972 k-points): 17 s on 4 vCPUs (AMD EPYC).", "Together these used 6.9 vCPU-minutes."]}}